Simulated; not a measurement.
{"formula": "K2SnGeCl6", "space_group": "R3", "property": "Bader charges", "method": {"name": "r²SCAN+rVV10, with Bader's analysis of the density", "program": "our DFT code", "known_error": "In our tests on over 100 crystals, our DFT code's and VASP's mean charges of an element differed by 0.01 e in the median, and by about 0.3 e at most, in perchlorates, where our DFT code's match a calculation with all the electrons."}, "notes": ["A Bader charge is not an oxidation state: in a salt it's usually smaller, and in an alloy it also counts how the atoms share the space.", "Our own script averages the atoms' charges, and gives any maximum of the density on a bond between two like atoms of a non-metal or metalloid to those atoms.", "The values leave out spin–orbit coupling.", "The remaining notes are on the crystal's structure and ground state.", "The gap of a halide in r²SCAN+rVV10 is typically 25 to 35% too narrow, by our tests.", "With spin–orbit coupling a gap in r²SCAN+rVV10 is usually too narrow, so it needn't be nearer the real one than the gap without."], "structure": {"cell": {"a": 7.369, "c": 19.952}, "sites": [["K", "3a", 0, 0, 0], ["K", "3a", 0, 0, 0.5005], ["Sn", "3a", 0, 0, 0.7054], ["Ge", "3a", 0, 0, 0.2082], ["Cl", "9b", 0.0171, 0.6182, 0.4407], ["Cl", "9b", 0.0376, 0.4108, 0.9375]], "relaxed_in": "r²SCAN+rVV10", "starting_structure": "a calculated one from the Alexandria database"}, "values": {"mean_charges_e": {"K": 0.88, "Sn": 1.29, "Ge": 1.17, "Cl": -0.7}, "mean_basin_volumes_Å3": {"K": 22.2, "Sn": 23.9, "Ge": 18.1, "Cl": 35.7}}, "ground_state": {"method": "r²SCAN+rVV10", "program": "our DFT code", "energy_above_hull_meV_per_atom": 56, "magnetic_order": "none"}, "notes_on_the_results": {"notes": ["The basins leave out 4% of the cell, where the density is under 0.001 electrons per bohr³."]}, "run_times": {"this_property": ["Our DFT code, r²SCAN+rVV10 single point with Bader charges (10 atoms, 5×5×5 k-mesh): 55 s on 4 vCPUs (Intel Xeon)."]}}